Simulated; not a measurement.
{"formula": "Rb2(C6HO4Cl2)2(C6H2O4Cl2)·6H2O", "space_group": "P-1", "property": "point defect", "of": {"defect": "O vacancy", "site": ["O", "2i", 0.4521, 0.6328, 0.1877]}, "method": {"name": "r²SCAN+rVV10 supercell at one k-point, searched from several starting structures in PBEsol, corrected for its size, and set against HSE06's band edges", "program": "VASP 6.6.1, with our DFT code for the band edges and the permittivity, and pydefect 0.10.1 for the correction", "known_error": "Seven anion vacancies' levels were 0.6 eV from measured ones on average; formation energies were 0.5 eV off for Schottky and Frenkel pairs, nearly all in halides, and a like calculation of neutral oxygen vacancies was 0.8 eV off."}, "notes": ["Only the nearest neighbours are listed, so longer bonds may be left out.", "The remaining notes are on the crystal's structure and ground state.", "The gap in r²SCAN+rVV10 is typically 20 to 30% too narrow, by our tests."], "caution": "Some of these results are doubtful; see the notes after them.", "values": {"stable_charges": null, "transition_levels": null, "formation_energy_with_fermi_level_at_valence_band_top_eV": null, "formation_energy_with_fermi_level_in_mid_gap_eV": null}, "structure": {"cell": {"a": 9.085, "b": 9.1, "c": 9.418, "alpha": 93.26, "beta": 97.67, "gamma": 117.9}, "sites": [["Rb", "2i", 0.1701, 0.2611, 0.0512], ["H", "2i", -0.0067, 0.3363, 0.5475], ["H", "2i", 0.0455, 0.9397, 0.7001], ["H", "2i", 0.0871, 0.2219, 0.4119], ["H", "2i", 0.162, 0.4857, 0.5195], ["H", "2i", 0.144, 0.0445, 0.3989], ["H", "2i", 0.2314, 0.4001, 0.7164], ["H", "2i", 0.3674, 0.5553, 0.8281], ["H", "2i", 0.433, 0.3697, 0.804], ["C", "2i", 0.3122, 0.7909, 0.1621], ["C", "2i", 0.312, 0.9444, 0.1365], ["C", "2i", 0.3334, 0.9862, 0.4679], ["C", "2i", 0.3564, 0.8362, 0.4933], ["C", "2i", 0.3688, 0.9141, 0.8174], ["C", "2i", 0.3713, 0.0689, 0.804], ["C", "2i", 0.4578, 0.7773, 0.1804], ["C", "2i", 0.4743, 0.1406, 0.4757], ["C", "2i", 0.4843, 0.1021, 0.1468], ["O", "2i", 0.0765, 0.1343, 0.3374], ["O", "2i", 0.1125, 0.3716, 0.5447], ["O", "2i", 0.1769, 0.952, 0.4414], ["O", "2i", 0.1826, 0.9565, 0.1061], ["O", "2i", 0.2282, 0.6986, 0.4847], ["O", "2i", 0.2446, 0.0901, 0.7807], ["O", "2i", 0.3087, 0.432, 0.8102], ["O", "2i", 0.4521, 0.6328, 0.1877], ["O", "2i", 0.4818, 0.2336, 0.1216], ["Cl", "2i", 0.1192, 0.6162, 0.1529], ["Cl", "2i", 0.1755, 0.7351, 0.7981], ["Cl", "2i", 0.4555, 0.3169, 0.4522]], "relaxed_in": "r²SCAN+rVV10", "starting_structure": "a measured one from the Crystallography Open Database"}, "ground_state": {"method": "r²SCAN+rVV10", "program": "our DFT code", "energy_above_hull_meV_per_atom": 216, "magnetic_order": "none"}, "notes_on_the_results": {"notes": ["Charges from +2 to −2 were calculated, in a supercell of 120 atoms whose images lie 9.4 Å apart. There, at one mean-value k-point, away from Γ, VASP relaxed 16 defect structures with PBEsol, and then, with r²SCAN+rVV10, the best at each charge that the defect held. A relaxation stops, often at its first step in the second functional, once it is predicted to gain under 4 meV more in the first or 8 meV in the second, and that gain is counted. One that runs out of steps may have up to 50 meV left. The size correction (after Kumagai and Oba) uses a static permittivity of 5.1 to 8.7 by axis. Of three sites it is on the one that is lowest at a charge of 0, by 1.07 and 1.54 eV in PBEsol. Its other charges were started only there, and on another site its levels may differ. Of the nine sites that O has, only three were calculated.", "The band edges are HSE06's, by our DFT code, 2.0 eV apart. Aligned by the mean electrostatic potential, HSE06's valence-band top lies 0.35 eV below r²SCAN+rVV10's, and its conduction-band bottom 0.27 eV above r²SCAN+rVV10's, whose gap is 1.41 eV with the supercell's settings. Unless it is said below, a deep level stays put while those edges move, so its depth changes by that edge's shift.", "The defect's levels aren't settled, since at a charge of −1 and −2 a run didn't finish or didn't settle.", "The study goes on without counting those runs of the defect, so none of the numbers below is settled. That leaves no calculated state at a charge of −2, though one there may be stable. It may lie far lower, so any formation energy below may be far too high, and any charge beyond those that were calculated is a guess. The states that are counted give no level in the gap.", "At a charge of 0, one H atom nearby moves 1.0 Å, into the empty site, and then has 1 C at 1.09 Å.", "Formation energy, not settled: 0.63 eV with the Fermi level in mid-gap (0.63 eV at the valence-band top and 0.63 eV at the conduction-band bottom), with a chemical potential, counted from the element at 0 K, of −2.08 eV for O, in equilibrium with elemental C, solid CO₂ from the Materials Project, solid (H₃O)Cl from the Materials Project and solid (H₃O)Cl·2H₂O from the Materials Project. By these energies the crystal can't form from Cl₂, H₂ and O₂ at 1000 K and 1 bar (−1.20 eV for Cl, −0.71 eV for H and −1.10 eV for O), so, of the growths that its competing phases allow, the one that needs the least of those gases is taken, whether or not it is the best. These energies put the crystal 216 meV per atom above its competing phases of other formulas, so it is taken as level with them, which narrows the chemical potentials' range or fixes them.", "At a charge of −1 and −2 at least one starting structure didn't settle, or rearranged the whole cell, and is left out.", "These further numbers aren't settled. A state at a charge of −1 isn't counted, since a carrier is too loosely held for this method to be trusted on its energy. A state at a charge of −2 isn't counted, since the atoms hadn't come to rest. If they are counted, then by r²SCAN+rVV10's own states, at 0, −1 and −2, (0/−1) lies 0.08 eV below the conduction-band bottom, and the uncounted state at a charge of −2 misses being stable by 0.19 eV. A carrier in a wide orbital is counted from its band edge there, and moves with it from r²SCAN to HSE06. The energy of so spread an electron depends on the cell. At its one k-point, the perfect crystal's lowest empty level lies 0.00 eV above the conduction-band bottom. When the steps in r²SCAN+rVV10 ran out, the energy had fallen by 2.56 eV.", "The remaining notes are on the crystal's structure and ground state.", "Its volume ends 7% smaller than in the measured structure from which it began.", "The crystal's strongest bonds, judged by their lengths, formed layers before its relaxation, and now form a three-dimensional network."]}, "run_times": {"this_property": ["Our DFT code, r²SCAN single point, 2 runs (60 atoms): 12 s (18 k-points) and 28 s (60 k-points) on 16 vCPUs (AMD EPYC).", "Our DFT code, r²SCAN single point with band energies, 3 runs (60 atoms): from 18 s (18 k-points, bands at 22 k-points) to 38 s (18 k-points, bands at 96 k-points) on 16 vCPUs, summing to 77 s.", "Our DFT code, HSE06 single point with band energies (60 atoms, 18 k-points, bands at 1 k-point): 6.0 min on 32 vCPUs (AMD EPYC).", "Our DFT code, r²SCAN DFPT Γ-point phonons, permittivity and Born charges with their ground state (60 atoms, 48 k-points, further k-points of its own for the field's response): 13 min on 16 vCPUs (AMD EPYC).", "pydefect, finite-size charge corrections, 13 runs: 2 to 3 s each on 4 vCPUs (AMD EPYC), summing to 34 s.", "Its runs, timed or not, include those on the perfect crystal, and any on an element, but not those behind its hull of competing phases."]}}